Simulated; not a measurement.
{"material": "amorphous Nb₀.₉Hf₀.₁O₂.₄₅ on Ge", "family": "amorphous insulators on silicon, germanium and other cubic channels", "design": {"channel": "Ge", "host": "Nb", "guest": "Hf", "share": 0.1, "nitrogen": 0}, "what": "one periodic stack of amorphous Nb₀.₉Hf₀.₁O₂.₄₅ and Ge(001), with two interfaces", "formula": "Hf4Nb32Ge88O104", "method": "A stack is periodic, with two abrupt interfaces on Ge(001), and has no native oxide, interlayer, hydrogen or fixed charge. The insulator has just enough extra anions to take the electrons of the faces' cut bonds. The insulator was melted and quenched between the faces by the learned potential PET-MAD, with every mass set to 25 u, under restraints that keep the channel whole, its back bonds free of anions, the anions apart and the film unpolarised. Then r²SCAN relaxed it for up to about eight steps at one k-point, with the channel's inner planes held, and lined up the two sides by the potentials at their atoms. The insulator's edges are medians over 6 cells of the glass alone, which PET-MAD quenched and r²SCAN relaxed. They are from PBE0 with 1/ε∞ of exact exchange, in one snapshot of PET-MAD's zero-point and 300 K vibrations. The channel's edges are HSE06's at r²SCAN's lattice, with the valence edge raised as spin–orbit coupling raises r²SCAN's. The code is our DFT code, but for the channel's lattice and spin–orbit shift and the glass's ε∞, which are VASP's.", "check_against_measurements": {"summary": "This method failed its check, against internal photoemission from one group on 12 channels and photoemission from seven groups on silicon. Between channels, a change in the insulator's conduction edge over the channel's valence edge was 0.68 eV off (root mean square), where 0.5 was allowed and predicting no change gives 0.70. A change of insulator was 0.69 eV off for electrons, against 0.64, and 0.87 for holes, against 0.92. Without silica, both were about twice as far off as predicting no change. Against internal photoemission, the conduction edges of insulators other than silica lay 0.5 eV too low on silicon, on average, and 0.5 eV too high on germanium. Barriers for holes were 0.7 eV too high on average, and Al₂O₃'s and HfO₂'s on silicon 0.9 to 2.3 eV too high. Nine of the alloy channels weren't compared, SiGe among them. The channel's gap, which the barrier for electrons subtracts, is unchecked, as are the density, the permittivity and the bonds.", "properties": {}}, "caveats": ["The potential feels no long-range field, and it sets where the ions near the interface end up, and so the interface's dipole. Melting eight pairs again in r²SCAN moved their mean barriers by up to 0.7 eV, and the standard errors leave that out.", "A stack has a gap if r²SCAN gives it over 0.3 eV at its one k-point. The others are averaged in, and the mean is unsound if they are the majority.", "By our own rule, a cell is partly crystallised if its cations' strongest Bragg peak is over half a perfect crystal's. Glassy ones have 0.15 to 0.4 of it, and some lie between.", "The hybrid's gaps of these glasses can miss those of real films by about 2 eV either way. Silica's is 9.9 eV against a measured 8.9 (Afanas'ev and Stesmans, 2000)."], "this_stack": {"electron_barrier_ev": 1.114, "hole_barrier_ev": 3.622, "r2scan_gap_at_one_k_point_ev": 0.891}, "mean_of_all_stacks": {"electron_barrier_ev": 1.353, "hole_barrier_ev": 3.382, "percent_with_a_gap": 100.0}, "partly_crystallised": false, "strongest_bragg_peak_of_the_cations": 0.254, "mean_atom_of_the_channel_faces": {"bonds_to_insulator_anions": 2.062, "bonds_to_insulator_cations": 0.0, "bonds_along_the_face": 0.0, "share_with_under_four_bonds": 0.0}, "largest_force_left_ev_angstrom": 0.217, "quench_ps": 14.1, "structure_from_learned_potential": {"lattice_angstrom": [[11.361, 0.0, 0.0], [0.0, 11.361, 0.0], [0.0, 0.0, 37.858]], "sites_fractional": [["Ge", 0.9968, 0.0083, 0.3737], ["Ge", 0.3026, 0.3017, 0.3758], ["Ge", 0.9998, 0.4979, 0.3686], ["Ge", 0.1983, 0.7137, 0.3828], ["Ge", 0.4905, 0.9838, 0.3759], ["Ge", 0.8065, 0.278, 0.3775], ["Ge", 0.5056, 0.5124, 0.3693], ["Ge", 0.7109, 0.7347, 0.3741], ["Ge", 0.14, 0.3787, 0.3366], ["Ge", 0.3825, 0.1318, 0.3409], ["Ge", 0.1247, 0.8703, 0.3413], ["Ge", 0.3628, 0.6384, 0.34], ["Ge", 0.641, 0.3742, 0.3408], ["Ge", 0.8882, 0.1387, 0.3342], ["Ge", 0.6169, 0.8773, 0.3342], ["Ge", 0.8676, 0.6305, 0.3381], ["Ge", 0.0126, 0.258, 0.2984], ["Ge", 0.2515, 0.0023, 0.3034], ["Ge", 0.9985, 0.7542, 0.3014], ["Ge", 0.2557, 0.5072, 0.2997], ["Ge", 0.5077, 0.2518, 0.3022], ["Ge", 0.7534, 0.0047, 0.3007], ["Ge", 0.4939, 0.7498, 0.2995], ["Ge", 0.751, 0.5012, 0.3003], ["Ge", 0.125, 0.125, 0.2626], ["Ge", 0.375, 0.375, 0.2626], ["Ge", 0.125, 0.625, 0.2626], ["Ge", 0.375, 0.875, 0.2626], ["Ge", 0.625, 0.125, 0.2626], ["Ge", 0.875, 0.375, 0.2626], ["Ge", 0.625, 0.625, 0.2626], ["Ge", 0.875, 0.875, 0.2626], ["Ge", 0.0, 0.0, 0.2251], ["Ge", 0.25, 0.25, 0.2251], ["Ge", 0.0, 0.5, 0.2251], ["Ge", 0.25, 0.75, 0.2251], ["Ge", 0.5, 0.0, 0.2251], ["Ge", 0.75, 0.25, 0.2251], ["Ge", 0.5, 0.5, 0.2251], ["Ge", 0.75, 0.75, 0.2251], ["Ge", 0.125, 0.375, 0.1876], ["Ge", 0.375, 0.125, 0.1876], ["Ge", 0.125, 0.875, 0.1876], ["Ge", 0.375, 0.625, 0.1876], ["Ge", 0.625, 0.375, 0.1876], ["Ge", 0.875, 0.125, 0.1876], ["Ge", 0.625, 0.875, 0.1876], ["Ge", 0.875, 0.625, 0.1876], ["Ge", 0.0, 0.25, 0.15], ["Ge", 0.25, 0.0, 0.15], ["Ge", 0.0, 0.75, 0.15], ["Ge", 0.25, 0.5, 0.15], ["Ge", 0.5, 0.25, 0.15], ["Ge", 0.75, 0.0, 0.15], ["Ge", 0.5, 0.75, 0.15], ["Ge", 0.75, 0.5, 0.15], ["Ge", 0.125, 0.125, 0.1125], ["Ge", 0.375, 0.375, 0.1125], ["Ge", 0.125, 0.625, 0.1125], ["Ge", 0.375, 0.875, 0.1125], ["Ge", 0.625, 0.125, 0.1125], ["Ge", 0.875, 0.375, 0.1125], ["Ge", 0.625, 0.625, 0.1125], ["Ge", 0.875, 0.875, 0.1125], ["Ge", 0.0026, 0.0004, 0.0745], ["Ge", 0.2442, 0.2517, 0.0749], ["Ge", 0.0054, 0.4991, 0.0743], ["Ge", 0.2416, 0.7532, 0.0748], ["Ge", 0.4972, 0.0053, 0.0762], ["Ge", 0.7516, 0.2485, 0.075], ["Ge", 0.5025, 0.5022, 0.0745], ["Ge", 0.7457, 0.7532, 0.0749], ["Ge", 0.1275, 0.3744, 0.0348], ["Ge", 0.3711, 0.1274, 0.0391], ["Ge", 0.1204, 0.8763, 0.0343], ["Ge", 0.3724, 0.6319, 0.0404], ["Ge", 0.634, 0.3782, 0.0376], ["Ge", 0.8786, 0.1257, 0.0383], ["Ge", 0.622, 0.8868, 0.0392], ["Ge", 0.8763, 0.6268, 0.0398], ["Ge", 0.9764, 0.2692, 0.9986], ["Ge", 0.2739, 0.9811, 0.0004], ["Ge", 0.9617, 0.7727, 0.9991], ["Ge", 0.2831, 0.4836, 0.0027], ["Ge", 0.4844, 0.2711, 0.0045], ["Ge", 0.754, 0.0009, 0.9989], ["Ge", 0.477, 0.7771, 0.0049], ["Ge", 0.7773, 0.4893, 0.0007], ["O", 0.4427, 0.8175, 0.6331], ["Nb", 0.9426, 0.1553, 0.7088], ["O", 0.8455, 0.2253, 0.7416], ["Nb", 0.0191, 0.6773, 0.9077], ["O", 0.7628, 0.9647, 0.7304], ["O", 0.6359, 0.8674, 0.7788], ["O", 0.0582, 0.124, 0.8967], ["O", 0.4531, 0.9902, 0.5805], ["Nb", 0.6272, 0.1143, 0.9351], ["Nb", 0.8596, 0.5355, 0.7554], ["O", 0.9086, 0.3908, 0.3916], ["O", 0.7885, 0.4071, 0.779], ["O", 0.4949, 0.9242, 0.8374], ["O", 0.179, 0.3049, 0.5691], ["O", 0.8296, 0.8392, 0.8158], ["Nb", 0.2251, 0.1163, 0.7971], ["O", 0.7283, 0.4586, 0.7183], ["O", 0.2787, 0.0355, 0.7525], ["O", 0.9791, 0.7229, 0.955], ["O", 0.1551, 0.3128, 0.89], ["O", 0.647, 0.2019, 0.7089], ["O", 0.3265, 0.8774, 0.887], ["O", 0.3729, 0.2083, 0.7127], ["O", 0.5225, 0.1907, 0.9656], ["O", 0.2413, 0.3075, 0.9502], ["O", 0.7949, 0.6896, 0.7477], ["Nb", 0.1836, 0.1692, 0.9289], ["O", 0.9434, 0.9806, 0.9383], ["O", 0.7424, 0.5716, 0.9637], ["Hf", 0.3314, 0.6953, 0.8823], ["O", 0.3055, 0.1219, 0.8996], ["O", 0.1687, 0.7257, 0.9056], ["Nb", 0.7639, 0.4099, 0.8914], ["O", 0.0219, 0.5247, 0.7686], ["O", 0.3354, 0.0922, 0.831], ["O", 0.1314, 0.9749, 0.7944], ["Nb", 0.0326, 0.5496, 0.8188], ["O", 0.3407, 0.5011, 0.7663], ["O", 0.428, 0.7599, 0.5621], ["O", 0.099, 0.1974, 0.8179], ["O", 0.4626, 0.7135, 0.7724], ["O", 0.1345, 0.1905, 0.4873], ["O", 0.7096, 0.2381, 0.914], ["O", 0.0637, 0.0825, 0.4107], ["O", 0.7232, 0.3777, 0.8493], ["O", 0.0178, 0.2081, 0.9575], ["Nb", 0.3427, 0.5156, 0.6759], ["Nb", 0.0755, 0.4413, 0.6854], ["O", 0.4761, 0.679, 0.9068], ["O", 0.5287, 0.0523, 0.8997], ["O", 0.3769, 0.8768, 0.9835], ["Nb", 0.2374, 0.2114, 0.5289], ["O", 0.6533, 0.6486, 0.4792], ["O", 0.6428, 0.698, 0.8361], ["O", 0.2809, 0.0149, 0.4472], ["O", 0.2164, 0.767, 0.7652], ["Hf", 0.8146, 0.7045, 0.8521], ["O", 0.7059, 0.8117, 0.4153], ["Nb", 0.1788, 0.1328, 0.4427], ["O", 0.7661, 0.0016, 0.467], ["O", 0.2217, 0.411, 0.7102], ["O", 0.0498, 0.516, 0.915], ["O", 0.2217, 0.5657, 0.5873], ["Nb", 0.1799, 0.4211, 0.6053], ["O", 0.2819, 0.0601, 0.5388], ["O", 0.1633, 0.5774, 0.6686], ["O", 0.0051, 0.407, 0.8383], ["Nb", 0.3534, 0.8381, 0.4488], ["Nb", 0.7487, 0.0144, 0.4226], ["Nb", 0.5843, 0.7215, 0.4457], ["Hf", 0.3238, 0.708, 0.6028], ["O", 0.8747, 0.9417, 0.3936], ["O", 0.9139, 0.3237, 0.9012], ["O", 0.4514, 0.4309, 0.7011], ["Hf", 0.8869, 0.15, 0.9194], ["O", 0.5182, 0.9956, 0.7136], ["O", 0.2503, 0.2545, 0.4177], ["O", 0.378, 0.7099, 0.8315], ["O", 0.7606, 0.0179, 0.9029], ["O", 0.409, 0.3985, 0.9905], ["Nb", 0.1258, 0.9096, 0.7475], ["O", 0.4185, 0.6819, 0.4428], ["O", 0.6275, 0.0046, 0.6495], ["O", 0.2244, 0.8395, 0.572], ["O", 0.7059, 0.7513, 0.9098], ["O", 0.5415, 0.6863, 0.9735], ["O", 0.6023, 0.6228, 0.3937], ["Nb", 0.3434, 0.8927, 0.5463], ["Nb", 0.8056, 0.8425, 0.7678], ["Nb", 0.6946, 0.3301, 0.7433], ["O", 0.0072, 0.6698, 0.854], ["O", 0.3586, 0.2798, 0.5119], ["O", 0.0293, 0.2737, 0.6884], ["Nb", 0.6795, 0.049, 0.6965], ["O", 0.6191, 0.4803, 0.9121], ["O", 0.2139, 0.7751, 0.4247], ["O", 0.9649, 0.8766, 0.7593], ["O", 0.2552, 0.9057, 0.7038], ["O", 0.3976, 0.8856, 0.3973], ["O", 0.2087, 0.782, 0.6379], ["O", 0.8663, 0.6027, 0.8074], ["Nb", 0.4771, 0.9689, 0.628], ["O", 0.5348, 0.3331, 0.7604], ["O", 0.1944, 0.5849, 0.8176], ["O", 0.3652, 0.0492, 0.656], ["O", 0.8799, 0.3838, 0.9843], ["O", 0.407, 0.4088, 0.3908], ["O", 0.9495, 0.5048, 0.7084], ["O", 0.8366, 0.0957, 0.6761], ["O", 0.3136, 0.849, 0.4976], ["O", 0.2833, 0.2593, 0.7742], ["Nb", 0.0156, 0.2484, 0.8593], ["O", 0.59, 0.045, 0.4062], ["Nb", 0.5406, 0.7919, 0.8112], ["O", 0.2966, 0.5197, 0.8887], ["Nb", 0.8161, 0.8907, 0.9284], ["O", 0.659, 0.9551, 0.9589], ["O", 0.904, 0.8055, 0.8915], ["O", 0.8337, 0.5658, 0.8864], ["Nb", 0.3985, 0.0086, 0.8724], ["O", 0.7769, 0.1298, 0.9676], ["O", 0.0947, 0.5972, 0.3924], ["O", 0.8344, 0.8624, 0.9861], ["O", 0.3315, 0.6561, 0.7046], ["O", 0.7932, 0.1791, 0.4131], ["Nb", 0.2068, 0.7528, 0.6853], ["Nb", 0.3123, 0.6535, 0.785], ["O", 0.072, 0.7829, 0.7098], ["Nb", 0.6173, 0.6332, 0.9314], ["O", 0.2142, 0.0509, 0.9633], ["Nb", 0.3667, 0.0484, 0.7078], ["O", 0.5187, 0.8691, 0.4601], ["O", 0.8871, 0.1583, 0.8594], ["O", 0.0442, 0.4196, 0.6336], ["O", 0.233, 0.5376, 0.9621], ["Nb", 0.3749, 0.3542, 0.7437], ["O", 0.2869, 0.3863, 0.6392], ["Nb", 0.1996, 0.4445, 0.9196], ["O", 0.4021, 0.5892, 0.6363], ["O", 0.0581, 0.0499, 0.7233]]}, "structure_after_r2scan": {"lattice_angstrom": [[11.361, 0.0, 0.0], [0.0, 11.361, 0.0], [0.0, 0.0, 37.858]], "sites_fractional": [["Ge", 0.9889, 0.999, 0.3708], ["Ge", 0.2997, 0.3013, 0.3744], ["Ge", 0.9972, 0.493, 0.3682], ["Ge", 0.1917, 0.7071, 0.3803], ["Ge", 0.4926, 0.9847, 0.3746], ["Ge", 0.8059, 0.274, 0.3764], ["Ge", 0.5028, 0.508, 0.3685], ["Ge", 0.7088, 0.7301, 0.3741], ["Ge", 0.1384, 0.3784, 0.3357], ["Ge", 0.3817, 0.1315, 0.3408], ["Ge", 0.1199, 0.8645, 0.3399], ["Ge", 0.3618, 0.6354, 0.3401], ["Ge", 0.6394, 0.3719, 0.3407], ["Ge", 0.8875, 0.137, 0.3332], ["Ge", 0.6182, 0.8741, 0.3344], ["Ge", 0.8652, 0.6266, 0.3385], ["Ge", 0.012, 0.257, 0.2976], ["Ge", 0.2499, 0.0004, 0.303], ["Ge", 0.9947, 0.7496, 0.3003], ["Ge", 0.2553, 0.5067, 0.2989], ["Ge", 0.5068, 0.2509, 0.3015], ["Ge", 0.7523, 0.003, 0.3001], ["Ge", 0.4926, 0.7485, 0.2994], ["Ge", 0.749, 0.4989, 0.2999], ["Ge", 0.125, 0.125, 0.2626], ["Ge", 0.375, 0.375, 0.2626], ["Ge", 0.125, 0.625, 0.2626], ["Ge", 0.375, 0.875, 0.2626], ["Ge", 0.625, 0.125, 0.2626], ["Ge", 0.875, 0.375, 0.2626], ["Ge", 0.625, 0.625, 0.2626], ["Ge", 0.875, 0.875, 0.2626], ["Ge", 0.0, 0.0, 0.2251], ["Ge", 0.25, 0.25, 0.2251], ["Ge", 0.0, 0.5, 0.2251], ["Ge", 0.25, 0.75, 0.2251], ["Ge", 0.5, 0.0, 0.2251], ["Ge", 0.75, 0.25, 0.2251], ["Ge", 0.5, 0.5, 0.2251], ["Ge", 0.75, 0.75, 0.2251], ["Ge", 0.125, 0.375, 0.1876], ["Ge", 0.375, 0.125, 0.1876], ["Ge", 0.125, 0.875, 0.1876], ["Ge", 0.375, 0.625, 0.1876], ["Ge", 0.625, 0.375, 0.1876], ["Ge", 0.875, 0.125, 0.1876], ["Ge", 0.625, 0.875, 0.1876], ["Ge", 0.875, 0.625, 0.1876], ["Ge", 0.0, 0.25, 0.15], ["Ge", 0.25, 0.0, 0.15], ["Ge", 0.0, 0.75, 0.15], ["Ge", 0.25, 0.5, 0.15], ["Ge", 0.5, 0.25, 0.15], ["Ge", 0.75, 0.0, 0.15], ["Ge", 0.5, 0.75, 0.15], ["Ge", 0.75, 0.5, 0.15], ["Ge", 0.125, 0.125, 0.1125], ["Ge", 0.375, 0.375, 0.1125], ["Ge", 0.125, 0.625, 0.1125], ["Ge", 0.375, 0.875, 0.1125], ["Ge", 0.625, 0.125, 0.1125], ["Ge", 0.875, 0.375, 0.1125], ["Ge", 0.625, 0.625, 0.1125], ["Ge", 0.875, 0.875, 0.1125], ["Ge", 0.002, 0.9989, 0.0743], ["Ge", 0.2462, 0.2489, 0.0749], ["Ge", 0.0063, 0.4985, 0.0738], ["Ge", 0.2411, 0.7512, 0.0751], ["Ge", 0.5007, 0.0006, 0.0759], ["Ge", 0.7541, 0.2449, 0.0756], ["Ge", 0.5033, 0.4993, 0.0753], ["Ge", 0.7477, 0.7516, 0.0744], ["Ge", 0.1278, 0.3699, 0.0342], ["Ge", 0.3719, 0.1211, 0.0391], ["Ge", 0.1175, 0.8716, 0.0335], ["Ge", 0.3705, 0.626, 0.0413], ["Ge", 0.6321, 0.3706, 0.0389], ["Ge", 0.8763, 0.1206, 0.0371], ["Ge", 0.6233, 0.8812, 0.0372], ["Ge", 0.8743, 0.6224, 0.0379], ["Ge", 0.9776, 0.2623, 0.9982], ["Ge", 0.2734, 0.9753, 0.0013], ["Ge", 0.9601, 0.7669, 0.9966], ["Ge", 0.285, 0.4778, 0.0029], ["Ge", 0.4852, 0.2636, 0.005], ["Ge", 0.7546, 0.9956, 0.9968], ["Ge", 0.4735, 0.7681, 0.0056], ["Ge", 0.7736, 0.4763, 0.0021], ["O", 0.4297, 0.808, 0.6265], ["Nb", 0.9588, 0.147, 0.6976], ["O", 0.867, 0.2197, 0.7299], ["Nb", 0.0128, 0.663, 0.905], ["O", 0.7532, 0.93, 0.7194], ["O", 0.6629, 0.8668, 0.7797], ["O", 0.0587, 0.1164, 0.8956], ["O", 0.4531, 0.9819, 0.574], ["Nb", 0.6284, 0.1112, 0.9334], ["Nb", 0.8737, 0.5154, 0.7507], ["O", 0.9069, 0.3861, 0.3916], ["O", 0.7956, 0.3848, 0.7717], ["O", 0.5032, 0.9214, 0.8351], ["O", 0.1506, 0.3014, 0.5635], ["O", 0.8609, 0.8084, 0.8075], ["Nb", 0.2347, 0.1149, 0.7922], ["O", 0.7358, 0.4493, 0.7113], ["O", 0.287, 0.032, 0.7467], ["O", 0.977, 0.7178, 0.9518], ["O", 0.1571, 0.303, 0.8904], ["O", 0.6617, 0.1847, 0.7027], ["O", 0.328, 0.8667, 0.8813], ["O", 0.3762, 0.2057, 0.7055], ["O", 0.5304, 0.1902, 0.9653], ["O", 0.2467, 0.2991, 0.9492], ["O", 0.8187, 0.6734, 0.7432], ["Nb", 0.1832, 0.1623, 0.9289], ["O", 0.9451, 0.9719, 0.9351], ["O", 0.7219, 0.5439, 0.9644], ["Hf", 0.3317, 0.6835, 0.8774], ["O", 0.2982, 0.1065, 0.897], ["O", 0.1645, 0.7098, 0.9006], ["Nb", 0.7689, 0.4062, 0.8896], ["O", 0.035, 0.5095, 0.7643], ["O", 0.3424, 0.0835, 0.8265], ["O", 0.139, 0.9738, 0.7882], ["Nb", 0.0505, 0.5383, 0.8145], ["O", 0.3543, 0.5043, 0.7588], ["O", 0.4159, 0.7575, 0.5549], ["O", 0.113, 0.1898, 0.8164], ["O", 0.475, 0.7238, 0.7687], ["O", 0.1204, 0.1755, 0.4834], ["O", 0.7124, 0.2351, 0.9114], ["O", 0.0588, 0.0712, 0.4077], ["O", 0.7393, 0.3825, 0.8461], ["O", 0.0193, 0.2021, 0.9564], ["Nb", 0.3413, 0.5137, 0.667], ["Nb", 0.0827, 0.4296, 0.677], ["O", 0.4719, 0.672, 0.9044], ["O", 0.5241, 0.047, 0.899], ["O", 0.3748, 0.8697, 0.9846], ["Nb", 0.2182, 0.2078, 0.5245], ["O", 0.6322, 0.6342, 0.4788], ["O", 0.6549, 0.7012, 0.8357], ["O", 0.2828, 0.0162, 0.4425], ["O", 0.2297, 0.7676, 0.7607], ["Hf", 0.8287, 0.6828, 0.8442], ["O", 0.7033, 0.8023, 0.416], ["Nb", 0.1729, 0.1272, 0.4384], ["O", 0.7696, 0.9963, 0.4653], ["O", 0.2265, 0.4031, 0.7049], ["O", 0.0517, 0.5057, 0.9167], ["O", 0.2058, 0.5645, 0.5791], ["Nb", 0.1558, 0.4235, 0.5972], ["O", 0.2767, 0.062, 0.5365], ["O", 0.1615, 0.5765, 0.6659], ["O", 0.0285, 0.3991, 0.836], ["Nb", 0.3492, 0.8365, 0.4434], ["Nb", 0.7458, 0.0096, 0.4212], ["Nb", 0.5761, 0.7132, 0.4445], ["Hf", 0.3108, 0.7054, 0.594], ["O", 0.8661, 0.9333, 0.3909], ["O", 0.9187, 0.3163, 0.8982], ["O", 0.4505, 0.4268, 0.6911], ["Hf", 0.8879, 0.1427, 0.9172], ["O", 0.5207, 0.9933, 0.7069], ["O", 0.2382, 0.2563, 0.4156], ["O", 0.395, 0.6998, 0.8277], ["O", 0.7579, 0.0121, 0.9007], ["O", 0.411, 0.3924, 0.9918], ["Nb", 0.1384, 0.9104, 0.7412], ["O", 0.4103, 0.6784, 0.4373], ["O", 0.6295, 0.9844, 0.642], ["O", 0.2151, 0.8412, 0.5665], ["O", 0.7028, 0.7449, 0.9218], ["O", 0.521, 0.6673, 0.9737], ["O", 0.601, 0.616, 0.3931], ["Nb", 0.3327, 0.8935, 0.5394], ["Nb", 0.8214, 0.8303, 0.7608], ["Nb", 0.7001, 0.3188, 0.7344], ["O", 0.0165, 0.6545, 0.8498], ["O", 0.3344, 0.2856, 0.5084], ["O", 0.0438, 0.2617, 0.674], ["Nb", 0.6875, 0.0303, 0.6874], ["O", 0.6223, 0.4787, 0.9061], ["O", 0.2066, 0.7766, 0.4213], ["O", 0.9675, 0.8937, 0.7508], ["O", 0.2629, 0.9006, 0.6975], ["O", 0.3979, 0.8825, 0.3944], ["O", 0.1969, 0.7755, 0.6316], ["O", 0.8758, 0.5724, 0.8033], ["Nb", 0.4762, 0.957, 0.6207], ["O", 0.5397, 0.3307, 0.7499], ["O", 0.21, 0.5845, 0.8126], ["O", 0.3698, 0.0437, 0.6488], ["O", 0.8789, 0.3753, 0.9847], ["O", 0.4042, 0.4059, 0.3906], ["O", 0.961, 0.4785, 0.7046], ["O", 0.8463, 0.075, 0.6691], ["O", 0.2979, 0.8508, 0.4924], ["O", 0.2934, 0.2573, 0.7685], ["Nb", 0.0238, 0.2388, 0.8578], ["O", 0.5838, 0.0382, 0.4085], ["Nb", 0.5539, 0.7941, 0.8091], ["O", 0.2978, 0.5084, 0.8862], ["Nb", 0.8167, 0.8824, 0.9248], ["O", 0.6563, 0.9576, 0.9581], ["O", 0.893, 0.791, 0.887], ["O", 0.8471, 0.5633, 0.886], ["Nb", 0.3976, 0.0031, 0.87], ["O", 0.7825, 0.1244, 0.9645], ["O", 0.0931, 0.59, 0.3925], ["O", 0.8363, 0.8599, 0.9835], ["O", 0.3415, 0.6559, 0.6947], ["O", 0.7894, 0.1739, 0.4117], ["Nb", 0.2092, 0.7493, 0.6787], ["Nb", 0.328, 0.6539, 0.7799], ["O", 0.0807, 0.7788, 0.707], ["Nb", 0.6063, 0.6216, 0.9326], ["O", 0.2179, 0.047, 0.9636], ["Nb", 0.3714, 0.0455, 0.7006], ["O", 0.5112, 0.8599, 0.4597], ["O", 0.8943, 0.1506, 0.8562], ["O", 0.0248, 0.4367, 0.6265], ["O", 0.241, 0.5284, 0.9611], ["Nb", 0.3757, 0.353, 0.7354], ["O", 0.2534, 0.3878, 0.6345], ["Nb", 0.2033, 0.4381, 0.919], ["O", 0.3922, 0.5769, 0.6255], ["O", 0.078, 0.0505, 0.7151]]}, "definitions": "The barrier for holes is the channel's valence edge less the insulator's, and that for electrons is the insulator's conduction edge less the channel's. By our own rule, the glass's valence edge passes over one filled level for every 20 anions, which in oxides usually puts it 0.2 to 0.7 eV under the highest, and with nitrogen can put it further. Its conduction edge passes over up to as many empty levels that are spread over fewer than ten atoms.", "run_times": ["r²SCAN and HSE06 on the channel's crystal in our DFT code (8 atoms): 44 s on 16 vCPUs (Intel Xeon).", "melt, quench and vibrations of the glass with PET-MAD, 6 runs (100 atoms): 1,700 to 2,120 s each on 4 vCPUs (AMD EPYC).", "r²SCAN relaxation of the glass in our DFT code, 6 runs (100 atoms): 446 to 1,122 s each on 16 vCPUs (AMD EPYC, Intel Xeon).", "levels of the glass in our DFT code, once with HSE06 and twice with dielectric-dependent PBE0, 6 runs (100 atoms): 338 to 763 s each on 16 vCPUs (AMD EPYC, Intel Xeon).", "melt and quench of the insulator on the channel with PET-MAD, 10 runs (228 atoms): 1,002 to 1,416 s each on 16 vCPUs (AMD EPYC).", "r²SCAN relaxation of the stack in our DFT code, 10 runs (228 atoms): 453 to 1,365 s each on 16 vCPUs (AMD EPYC, Intel Xeon)."]}